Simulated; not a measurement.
{"formula": "LiIn", "space_group": "Fd-3m", "property": "formation and cohesive energy", "units": {"formation energy": "eV per atom", "cohesive energy": "eV per atom"}, "notes": ["The measured volume is a single paper's, mostly at room temperature, and other papers' can differ from it by 1 or 2%.", "These energies are for 0 K, without zero-point motion, and without spin–orbit coupling unless their method names it.", "The starting structure is a measured one from the Crystallography Open Database, with 4 atoms in the primitive cell.", "A method without structure_from relaxed the crystal itself. Its time sums all of its runs on this crystal, with any search of magnetic orders. A method with structure_from starts from that ground state, whose runs its time leaves out, and so does one with relaxed_again_from, which then relaxes the crystal by its own method. Runs on elements and free atoms, which many crystals share, are mostly left out too. Machines differ, so like runs' times can differ severalfold. K-points are counted before symmetry."], "calculated": {"the local density approximation": [{"method": "LDA", "program": "our DFT code", "notes": ["Its PAW files were made for PBE, and in tests two programs' LDA formation energies typically differed by 0.01 eV per atom, and by 0.02 in oxides."], "values": {"formation energy": -0.344}, "volume_above_measured_percent": -5.1, "vCPU_hours": 0.041, "longest_run": "Our DFT code, LDA relaxation (4 atoms, 14×14×14 k-mesh, 4 steps): 12 s on 4 vCPUs (Intel Xeon)"}], "GGAs": [{"method": "AM05", "program": "VASP 6.6.1", "values": {"formation energy": -0.276}, "volume_above_measured_percent": 0.2}, {"method": "BLYP", "program": "our DFT code", "values": {"formation energy": -0.281}, "volume_above_measured_percent": 11.8, "vCPU_hours": 0.031, "longest_run": "Our DFT code, BLYP relaxation (4 atoms, 14×14×14 k-mesh, 3 steps): 12 s on 4 vCPUs (Intel Xeon)"}, {"method": "PBE", "program": "our DFT code", "values": {"formation energy": -0.271}, "volume_above_measured_percent": 5.1, "vCPU_hours": 0.027, "longest_run": "Our DFT code, PBE relaxation (4 atoms, 14×14×14 k-mesh, 4 steps): 12 s on 4 vCPUs (Intel Xeon)"}, {"method": "PBEsol", "program": "our DFT code", "values": {"formation energy": -0.302}, "volume_above_measured_percent": -0.3, "vCPU_hours": 0.027, "longest_run": "Our DFT code, PBEsol relaxation (4 atoms, 14×14×14 k-mesh, 4 steps): 11 s on 4 vCPUs (Intel Xeon)"}, {"method": "revPBE", "program": "our DFT code", "values": {"formation energy": -0.253}, "volume_above_measured_percent": 8.9, "vCPU_hours": 0.027, "longest_run": "Our DFT code, revPBE relaxation (4 atoms, 14×14×14 k-mesh, 2 steps): 7 s on 4 vCPUs (Intel Xeon)"}, {"method": "RPBE", "program": "our DFT code", "values": {"formation energy": -0.246}, "volume_above_measured_percent": 9.7, "vCPU_hours": 0.027, "longest_run": "Our DFT code, RPBE relaxation (4 atoms, 14×14×14 k-mesh, 3 steps): 11 s on 4 vCPUs (Intel Xeon)"}], "GGAs with dispersion forces": [{"method": "BEEF-vdW", "program": "VASP 6.6.1", "values": {"formation energy": -0.218}, "volume_above_measured_percent": 7.5}, {"method": "optB86b-vdW", "program": "VASP 6.6.1", "values": {"formation energy": -0.275}, "volume_above_measured_percent": 2.2}, {"method": "optB88-vdW", "program": "VASP 6.6.1", "values": {"formation energy": -0.283}, "volume_above_measured_percent": 4.1}, {"method": "PBE+D3", "program": "our DFT code", "values": {"formation energy": -0.306}, "volume_above_measured_percent": -1.6, "vCPU_hours": 0.028, "longest_run": "Our DFT code, PBE+D3 relaxation (4 atoms, 14×14×14 k-mesh, 4 steps): 11 s on 4 vCPUs (Intel Xeon)"}, {"method": "rev-vdW-DF2", "program": "VASP 6.6.1", "values": {"formation energy": -0.277}, "volume_above_measured_percent": 2.7}, {"method": "revPBE+D3", "program": "our DFT code", "values": {"formation energy": -0.318}, "volume_above_measured_percent": -3.7, "vCPU_hours": 0.028, "longest_run": "Our DFT code, revPBE+D3 relaxation (4 atoms, 14×14×14 k-mesh, 4 steps): 10 s on 4 vCPUs (Intel Xeon)"}, {"method": "rVV10", "program": "VASP 6.6.1", "values": {"formation energy": -0.238}, "volume_above_measured_percent": 7.2}, {"method": "vdW-DF-cx", "program": "VASP 6.6.1", "values": {"formation energy": -0.275}, "volume_above_measured_percent": 1.5}, {"method": "vdW-DF2", "program": "VASP 6.6.1", "values": {"formation energy": -0.204}, "volume_above_measured_percent": 16.3}, {"method": "vdW-DF3-opt2", "program": "VASP 6.6.1", "values": {"formation energy": -0.28}, "volume_above_measured_percent": 1.9}], "meta-GGAs": [{"method": "LAK", "program": "VASP 6.6.1", "values": {"formation energy": -0.317}, "volume_above_measured_percent": 8.7}, {"method": "MS2", "program": "VASP 6.6.1", "values": {"formation energy": -0.311}, "volume_above_measured_percent": -0.5}, {"method": "r²SCAN", "program": "our DFT code", "values": {"formation energy": -0.357, "cohesive energy": 2.35}, "volume_above_measured_percent": 1.8, "vCPU_hours": 0.059, "longest_run": "Our DFT code, r²SCAN relaxation (4 atoms, 14×14×14 k-mesh, 4 steps): 20 s on 4 vCPUs (Intel Xeon)"}, {"method": "r²SCAN", "program": "VASP 6.6.1", "values": {"formation energy": -0.359, "cohesive energy": 2.35}, "volume_above_measured_percent": 2.0}, {"method": "r²SCAN+D3", "program": "our DFT code", "values": {"formation energy": -0.375}, "volume_above_measured_percent": -1.0, "vCPU_hours": 0.063, "longest_run": "Our DFT code, r²SCAN+D3 relaxation (4 atoms, 14×14×14 k-mesh, 4 steps): 20 s on 4 vCPUs (Intel Xeon)"}, {"method": "r²SCAN+D4", "program": "our DFT code", "values": {"formation energy": -0.353}, "volume_above_measured_percent": 0.7, "vCPU_hours": 0.059, "longest_run": "Our DFT code, r²SCAN+D4 relaxation (4 atoms, 14×14×14 k-mesh, 4 steps): 20 s on 4 vCPUs (Intel Xeon)"}, {"method": "r²SCAN+rVV10", "program": "our DFT code", "values": {"formation energy": -0.348, "cohesive energy": 2.48}, "volume_above_measured_percent": 0.3, "vCPU_hours": 0.12, "longest_run": "Our DFT code, r²SCAN+rVV10 relaxation (4 atoms, 14×14×14 k-mesh, 4 steps): 14 s on 16 vCPUs (AMD EPYC)"}, {"method": "SCAN", "program": "VASP 6.6.1", "values": {"formation energy": -0.433}, "volume_above_measured_percent": 0.1}], "hybrid functionals": [{"method": "B3LYP", "program": "our DFT code", "values": {"formation energy": -0.349}, "volume_above_measured_percent": 5.9, "vCPU_hours": 0.24, "longest_run": "Our DFT code, B3LYP relaxation (4 atoms, 7×7×7 k-mesh, 4 steps): 44 s on 16 vCPUs (AMD EPYC)"}, {"method": "HSE06", "program": "our DFT code", "values": {"formation energy": -0.33}, "volume_above_measured_percent": 1.3, "vCPU_hours": 0.37, "longest_run": "Our DFT code, HSE06 relaxation (4 atoms, 7×7×7 k-mesh, 3 steps): 73 s on 16 vCPUs (AMD EPYC)"}, {"method": "HSE06+D3", "program": "our DFT code", "values": {"formation energy": -0.383}, "volume_above_measured_percent": -6.5, "vCPU_hours": 0.57, "longest_run": "Our DFT code, HSE06+D3 relaxation (4 atoms, 7×7×7 k-mesh, 5 steps): 1.7 min on 16 vCPUs (AMD EPYC)"}, {"method": "HSEsol", "program": "our DFT code", "values": {"formation energy": -0.354}, "volume_above_measured_percent": -1.7, "vCPU_hours": 0.25, "longest_run": "Our DFT code, HSEsol relaxation (4 atoms, 7×7×7 k-mesh, 4 steps): 45 s on 16 vCPUs (AMD EPYC)"}, {"method": "PBE0", "program": "our DFT code", "values": {"formation energy": -0.348}, "volume_above_measured_percent": 0.7, "vCPU_hours": 0.24, "longest_run": "Our DFT code, PBE0 relaxation (4 atoms, 7×7×7 k-mesh, 4 steps): 44 s on 16 vCPUs (AMD EPYC)"}, {"method": "r²SCAN0", "program": "our DFT code", "values": {"formation energy": -0.421}, "volume_above_measured_percent": -0.4, "vCPU_hours": 0.3, "longest_run": "Our DFT code, r²SCAN0 relaxation (4 atoms, 7×7×7 k-mesh, 4 steps): 56 s on 16 vCPUs (AMD EPYC)"}, {"method": "r²SCANh", "program": "our DFT code", "values": {"formation energy": -0.382}, "volume_above_measured_percent": 0.5, "vCPU_hours": 0.24, "longest_run": "Our DFT code, r²SCANh relaxation (4 atoms, 7×7×7 k-mesh, 4 steps): 42 s on 16 vCPUs (AMD EPYC)"}]}, "without_a_value": [{"methods": ["revTPSS in VASP"], "why": "Our set-up doesn't run it."}, {"methods": ["OFR2 in VASP"], "why": "Our set-up doesn't run it."}], "notes_on_the_results": {"notes_on_several_methods": [{"methods": ["PBE+D3", "revPBE+D3", "rVV10", "r²SCAN+D3", "r²SCAN+D4", "HSE06+D3"], "note": "Its formation energy is from bcc Li (space group Im-3m) and fcc In (space group Fm-3m, not its usual form)."}]}}